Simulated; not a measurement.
{"formula": "Ag3SbS4", "space_group": "I-42m", "property": "band gap", "method": {"name": "HSE06, without phonons or spin–orbit coupling, but for the values that name the coupling", "program": "dft", "known_error": "In our tests on 80 compounds of Cu or Ag, HSE06 missed the measured gap by 0.35 eV on average, and was usually too narrow."}, "notes": ["The change that spin–orbit coupling makes to the gap is from HSE06 made self-consistent with it."], "structure": {"cell": {"a": 5.814, "c": 11.476}, "sites": [["Ag", "2a", 0, 0, 0], ["Ag", "4d", 0, 0.5, 0.25], ["Sb", "2b", 0, 0, 0.5], ["S", "8i", 0.2356, 0.2356, 0.3796]], "relaxed_in": "r²SCAN", "starting_structure": "a calculated one from the Open Quantum Materials Database"}, "values": {"band_gap_eV": 1.16, "gap_type": "direct", "valence_top_at": "Γ", "conduction_bottom_at": "Γ", "least_direct_gap_eV": 1.16, "band_gap_with_spin_orbit_eV": 1.14, "least_direct_gap_with_spin_orbit_eV": 1.14}, "ground_state": {"method": "r²SCAN", "program": "dft", "energy_above_hull_meV_per_atom": 14, "band_gap_eV": 0.5, "band_gap_with_spin_orbit_eV": 0.46, "magnetic_order": "none"}, "run_times": {"this_property": ["HSE06 single point with band energies (8 atoms, 75 k-points, bands at 4 k-points): 51 s on 16 vCPUs (AMD EPYC).", "HSE06 single point (8 atoms, 16 k-points): 14 s on 16 vCPUs (AMD EPYC).", "HSE06+SOC single point (8 atoms, 16 k-points): 49 s on 16 vCPUs (AMD EPYC).", "Together these used 30 vCPU-minutes."]}}